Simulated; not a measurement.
{"formula": "AgZn", "space_group": "Cmmm", "property": "orbital make-up of the electronic states", "method": {"name": "r²SCAN, with Löwdin's projections of the states", "program": "our DFT code", "known_error": "In our tests on 61 crystals, our DFT code and VASP agreed within 0.05 eV on a centre and 1 point on a share nine times in ten, but another choice of orbitals often changes a share by 10 to 60% of itself, and typically moves a centre by 0.1 eV, or by 0.3 for an early metal's d and 0.7 for a metal's p."}, "notes": ["Our DFT code projects the states on free atoms' orbitals, made orthogonal by Löwdin's method, and our own script averages over energy, so counts and shares are approximate.", "A shell's centre is the mean energy of the middle 80% of its filled states, over all its element's atoms, and its marks are the means around their 10% and 90% points. Its count includes its share of the bonds, so a formally empty shell has one too.", "In our tests against measurement (in arXiv:1505.05245 and arXiv:2007.11150), r²SCAN put the d states of Zn and Cd 1.6 to 3.2 eV too high.", "Energies are from the Fermi level, and states are counted down to −12 eV, or −17 for Zn 3d. A shell may have gaps between its marks, so its centre is a mean and needn't be a level. Weight in a distant band can pull a mark far out, and the centre too.", "Densities of states are of both spins, and are converged to about 5%, except beside narrow peaks and in dips. Those at the Fermi level are averaged over about 0.1 eV, so beside a steep edge they take in its tail."], "caution": "Some of these results are doubtful; see the notes after them.", "values": {"filled_shells": {"Ag 4d": {"electrons_per_atom": 9.9, "centre_eV": -5.36, "lower_mark_eV": -6.9, "upper_mark_eV": -4.4}, "Zn 3d": {"electrons_per_atom": 10.0, "centre_eV": -7.82, "lower_mark_eV": -8.2, "upper_mark_eV": -7.0}}, "states_at_the_fermi_level_per_eV_per_atom": 0.25, "mean_states_per_eV_per_atom_in_ranges_from_the_fermi_level": {"−1.5 to 0 eV": 0.27, "−0.3 to 0 eV": 0.26, "0 to 0.3 eV": 0.23, "0 to 1.5 eV": 0.22}, "shares_at_the_fermi_level_percent": {"Ag 4d": 8, "Zn 3d": 1, "the rest": 91}, "states_at_the_fermi_level_per_eV_per_atom_of_its_element": {"Ag 4d": 0.038, "Zn 3d": 0.005}}, "structure": {"cell": {"a": 6.077, "b": 6.902, "c": 2.959}, "sites": [["Ag", "4i", 0, 0.2219, 0], ["Zn", "4h", 0.2806, 0, 0.5]], "relaxed_in": "r²SCAN", "starting_structure": "a calculated one from the Alexandria database"}, "ground_state": {"method": "r²SCAN", "program": "our DFT code", "energy_above_hull_meV_per_atom": 15, "magnetic_order": "none"}, "notes_on_the_results": {"notes": ["Within 1.5 eV of the Fermi level the density of states, per eV and atom and averaged over about 0.1 eV, is highest (0.31) at the lower end of that range. Within 1.5 eV of the Fermi level it is lowest (0.19) at +1.00 eV.", "The rest of the states lies in shells that aren't named, such as most elements' outer s, or in no orbital, as between the atoms. At the Fermi level it is so large that the named shells are a poor description. Most metals' empty p shells aren't projected on, so their neighbours' counts and shares take in part of that weight.", "The remaining notes are on the crystal's structure and ground state.", "Another structure of this formula, one from the Materials Project in space group Pm, lies 6 meV per atom below the crystal."]}, "run_times": {"this_property": ["Our DFT code, r²SCAN single point with density of states (4 atoms, 768 k-points, 4,950-point k-mesh for the density of states): 37 s on 4 vCPUs (AMD EPYC)."]}}